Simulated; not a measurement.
{"formula": "CuN4O10", "space_group": "P2_1/m", "property": "effective masses", "method": {"name": "r²SCAN+rVV10 without spin–orbit coupling or phonons, as the bare bands' conductivity masses, averaged over each edge's carriers at 300 K", "program": "The DFT code and BoltzTraP2 26.3.1"}, "notes": ["The layers lie in the ab plane.", "A carrier's mass is the harmonic mean over directions.", "The distance to the next band is the least at one k-point, among the states within 0.1 eV of the edge.", "The moments are held in their order, which a real crystal may have lost at 300 K. Another order, even of nearly the same energy, can halve or double a heavy mass.", "Values are capped at 50 mₑ. A heavier mass is only rough, and the interpolation's noise can make it far too light.", "Coordinates of k are in the reciprocal axes of the conventional cell.", "The remaining notes are on the crystal's structure and ground state.", "r²SCAN binds monovalent Cu in oxides too weakly against divalent Cu and the metal, by about 0.1 eV for each Cu atom in our test against measurement. So it makes Cu₂O unstable against CuO and Cu, though the real one is stable.", "Without a U, the gap in r²SCAN+rVV10 of a compound with moments on an open d shell can be several times too narrow.", "r²SCAN+rVV10 can choose the wrong magnetic order, or give one to a crystal that really has none."], "caution": "Some of these results are doubtful; see the notes after them.", "structure": {"cell": {"a": 4.627, "b": 10.982, "c": 6.886, "beta": 99.91}, "sites": [["Cu", "2a", 0, 0, 0], ["N", "2e", 0.1392, 0.25, 0.0649], ["N", "2e", 0.6593, 0.25, 0.4282], ["N", "4f", 0.4892, 0.5604, 0.2854], ["O", "2e", 0.265, 0.25, 0.9241], ["O", "2e", 0.882, 0.25, 0.5104], ["O", "4f", 0.0686, 0.1531, 0.1467], ["O", "4f", 0.2234, 0.5915, 0.2174], ["O", "4f", 0.3881, 0.5196, 0.7941], ["O", "4f", 0.3866, 0.1145, 0.5645]], "relaxed_in": "r²SCAN+rVV10", "starting_structure": "a calculated one from the Open Quantum Materials Database"}, "values": {"electron_mass_mₑ": 27, "electron_masses_by_direction_mₑ": {"along b": 12, "at 21° from [101]": "over 50", "at 2° from [10−1]": "over 50"}, "electron_mass_within_layers_mₑ": 21, "electron_density_of_states_mass_mₑ": 15, "effective_density_of_conduction_states_at_300_K_per_cm3": 1.5e+21, "conduction_bottom_at": "zone-boundary point k = (0, 0.5, 0.5)", "distance_to_the_next_conduction_band_of_its_spin_eV": 0.18, "hole_mass_mₑ": 22, "hole_masses_by_direction_mₑ": {"at 4° from a": 9.2, "at 4° from the normal to the ab plane": "over 50", "along b": "over 50"}, "hole_mass_within_layers_mₑ": 16, "hole_density_of_states_mass_mₑ": 12, "effective_density_of_valence_states_at_300_K_per_cm3": 1.1e+21, "valence_top_at": "zone-boundary point k = (0.5, 0, −0.5)", "distance_to_the_next_valence_band_of_its_spin_eV": 0.11}, "ground_state": {"method": "r²SCAN+rVV10", "program": "dft", "energy_above_hull_meV_per_atom": 16, "magnetic_order": "antiferromagnetic"}, "notes_on_the_results": {"notes": ["Electrons, whose edge lies at the zone-boundary point k = (0, 0.5, 0.5): 11.8 mₑ along b, 58 at 21° from [101] and 130 at 2° from [10−1], with a harmonic mean of 27.5. Within the layers the mass runs from 11.8 mₑ along b to 78 along a, with a harmonic mean of 20.6, or 19.2 with the heavier counted as 50. Their density-of-states mass, with all bands and valleys, is 15.3 mₑ. At the edge's own wavevector, the next band of its spin lies 0.27 eV higher. Among the states within 0.1 eV of the edge, that vertical distance falls to about 0.18 eV.", "Holes, whose edge lies at the zone-boundary point k = (0.5, 0, −0.5): 9.21 mₑ at 4° from a, 59 at 4° from the normal to the ab plane and 72 along b, with a harmonic mean of 21.6. Within the layers the mass runs from 9.25 mₑ along a to 72 along b, with a harmonic mean of 16.4, or 15.6 with the heavier counted as 50. Their density-of-states mass, with all bands and valleys, is 12.5 mₑ. At the edge's own wavevector, the next band of its spin lies 0.21 eV lower. Among the states within 0.1 eV of the edge, that vertical distance falls to about 0.11 eV.", "HSE06 puts the conduction bottom at zone-boundary point k = (0.5, 0.5, 0), so the electrons' masses may differ from these.", "HSE06 puts the valence top at zone-boundary point k = (0.5, 0.5, −0.5), so the holes' masses may differ from these.", "The gap of these bands, 1.66 eV, is well under HSE06's, 3.41, but HSE06 can overstate the gaps of such compounds, so either may be the nearer."], "on_the_method": {"known_error": "We have no test on magnets or on bands as narrow as its electrons' and holes', whose masses depend strongly on the functional, and whose real carriers often hop as small polarons."}}, "run_times": {"this_property": ["r²SCAN+rVV10 single point with band energies, 4 runs (30 atoms, 120 k-points, spin-polarised): from 63 s (bands at 82 k-points) to 92 s (bands at 320 k-points) on 16 vCPUs (Intel Xeon), summing to 5.5 min.", "BoltzTraP2, band interpolation and Boltzmann transport (30 atoms, 14 bands, 348 irreducible k-points): 6 s on 4 vCPUs (AMD EPYC).", "Together these used 88 vCPU-minutes."]}}